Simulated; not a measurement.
{"material": "amorphous SiO₂/largely crystalline HfO₂ with an oxide layer of 75% Zr and 25% Al", "family": "dipole layers between amorphous silica and largely crystalline hafnia", "design": {"dopant": "Zr", "codopant": "Al", "share": 25}, "added_cations_1e14_per_cm2": {"Al": 1.81, "Zr": 5.44}, "method": "Learned potentials made this structure. NEP89 quenched the two films, and PET-MAD relaxed them, and then, with every mass set to 25 u, melted the middle of the stack at 5000 K, held it at 3200 K for 4.5 ps, cooled it to 1400 K in 9 ps and then to 100 K, and relaxed it. r²SCAN at 500 eV (PAW, Γ point, dipole correction) then relaxed it for up to 12 steps, towards 0.12 eV/Å. Atoms tagged 0 stayed where the potentials put them, and those tagged 2 moved as one body. The undoped stacks' and crystalline oxides' values were calculated beforehand in the DFT code, with the same PAW files. A threshold shift is the vacuum step of a blank, which is the same stack with a layer of HfO₂, less this stack's.", "check_against_measurements": "This method missed its check: for six elements, differences between mean shifts were 0.32 V off, where 0.25 was allowed and predicting no change gives 0.44. That supports a large change's direction, and not its size. The other quantities are unchecked. Measured with Al alone, in other stacks: +40 mV for each 10¹⁴/cm² (Suarez-Segovia et al., IEEE Electron Device Letters), and +0.12 V for 0.56 nm of its oxide (Zheng et al., IEEE Transactions on Electron Devices, 2022). No measured shift was compared for Zr.", "limits": "There is no silicon channel, gate metal or fixed charge, and the layer was put at the interface by hand. The potentials have no explicit long-range electrostatics. PET-MAD's energies favour large dipoles more than r²SCAN's do, so it probably exaggerates differences between layers. The slab's free faces can set its gap. The melt's height is fixed by an assumed volume for each oxide, which the added thickness mostly repeats.", "note": "This is one small glass. Its step scatters from glass to glass by 0.6 to 1.2 V, depending on the layer, so only the mean of many is a prediction. A state's shares are as the DFT code divides it among the atoms, and another division would give other shares.", "zero_of_the_shifts": "The blank only adds HfO₂ to HfO₂, which should shift nothing, yet its vacuum step lies 0.26 ± 0.05 V from that of the stack with no layer, for an unknown cause. So the zero of these shifts is unsure by about that much, and those from the blank were mostly more negative than the measured ones. This layer's mean shift is negative from the blank and positive from the stack with no layer, so the calculation doesn't show which way it moves a threshold.", "threshold_shift_of_all_cells_V": {"mean": -0.049, "standard_error": 0.066, "cells": 128, "mean_from_the_stack_with_no_layer": 0.216}, "r2SCAN": {"vacuum_step_hafnia_less_silica_eV": -2.474, "slab_gap_eV": 3.593, "highest_filled_state_shares": {"O": 0.96, "Si": 0.03, "Hf": 0.0, "Zr": 0.01, "Al": 0.0}, "lowest_empty_state_shares": {"O": 0.43, "Si": 0.0, "Hf": 0.56, "Zr": 0.01, "Al": 0.0}, "threshold_shift_V": 1.135, "largest_force_left_eV_per_angstrom": 0.082, "dopants": {"Al": {"effective_coordination_number": 3.9, "oxygen_bond_angstrom": 1.773, "share_of_its_oxygens_on_Si": 0.25, "share_of_its_oxygens_on_Hf": 0.5}, "Zr": {"effective_coordination_number": 4.8, "oxygen_bond_angstrom": 2.053, "share_of_its_oxygens_on_Si": 0.25, "share_of_its_oxygens_on_Hf": 0.58}}, "Si_O_Si_bridges": 43, "oxygens_on_one_Si": 10, "O_O_bonds": 0}, "structure_from_the_learned_potentials": {"cell_angstrom": [10.5, 10.5, 29.0], "elements": "O Si O O O O Si O O O Si O O O Si O O Si O Si O Si O O O Si O Si Si O Si Si O O O O Si O O O O O Si O O O O O Si Si Si Si O O O O O O O O Si O O Si Si Si O O Si O Si O Hf O O O Hf Hf Hf O O O Hf Hf O O O Hf Hf O O Hf O O O O Hf O O Hf Hf Hf O O O O O O Hf O Hf O O O O O Hf O Hf Hf O Hf O Hf O O O O O O Hf O Hf O O O O O Hf Hf O O O O O O O Zr Zr O O O O O Zr O O O Al Zr O O Zr O Al O Zr", "tags": "10101111011001011011101010001011110111000010000100101010010000010110110022222221112212211212111112211222112221112121212121212121221122121211121111111111111111111111111", "positions_angstrom": [[10.06, 6.195, 12.844], [9.276, 6.598, 8.749], [2.051, 10.443, 10.828], [2.996, 5.014, 5.032], [9.191, 2.146, 10.127], [8.274, 9.461, 13.145], [1.617, 9.705, 12.192], [0.748, 3.264, 13.823], [1.563, 6.036, 6.763], [8.864, 6.242, 10.297], [9.951, 2.565, 11.495], [9.256, 2.443, 7.316], [2.486, 1.594, 8.756], [8.247, 10.373, 10.769], [8.118, 1.306, 7.205], [5.242, 1.25, 13.059], [3.93, 6.159, 11.937], [5.619, 5.34, 8.303], [4.324, 1.225, 10.599], [3.127, 0.511, 9.805], [6.519, 9.449, 14.968], [3.418, 9.474, 7.286], [4.73, 3.581, 11.827], [8.483, 7.932, 8.23], [7.887, 1.968, 18.061], [4.455, 5.193, 5.734], [5.246, 6.572, 5.372], [1.819, 4.564, 6.099], [6.579, 5.89, 14.824], [4.248, 5.209, 7.392], [5.225, 2.037, 11.662], [1.37, 3.944, 10.027], [0.039, 9.348, 11.922], [0.695, 5.266, 10.664], [0.328, 7.123, 8.695], [1.881, 4.666, 16.108], [9.201, 10.216, 12.073], [2.946, 4.306, 10.069], [0.644, 3.569, 8.603], [4.739, 2.2, 7.449], [10.146, 8.079, 6.321], [4.772, 8.794, 6.71], [7.734, 8.517, 14.314], [6.522, 4.073, 7.783], [7.016, 1.912, 6.171], [3.622, 9.763, 8.888], [6.17, 6.789, 7.83], [6.731, 2.053, 11.066], [5.922, 2.996, 6.692], [5.887, 7.631, 6.457], [7.814, 1.319, 10.138], [8.675, 8.676, 6.805], [10.392, 7.854, 17.63], [8.685, 10.321, 6.853], [1.008, 2.731, 11.066], [0.257, 4.085, 5.996], [2.465, 3.141, 6.62], [7.15, 7.068, 13.793], [2.119, 8.528, 7.139], [7.323, 1.287, 8.62], [10.026, 3.853, 7.449], [3.101, 0.407, 6.553], [5.366, 3.873, 5.432], [3.275, 7.127, 13.115], [0.922, 7.451, 7.202], [9.782, 5.489, 11.441], [5.074, 5.312, 14.724], [9.201, 5.213, 7.85], [4.196, 4.867, 10.977], [5.325, 5.296, 9.876], [3.167, 1.871, 7.301], [7.318, 8.254, 5.967], [9.629, 2.373, 22.439], [8.274, 9.377, 23.899], [3.023, 5.873, 23.909], [8.274, 5.873, 23.901], [9.642, 5.872, 22.432], [6.972, 4.121, 23.538], [9.642, 9.374, 22.43], [8.527, 4.775, 17.687], [5.531, 6.811, 19.184], [7.026, 4.164, 19.757], [1.727, 7.623, 23.539], [6.979, 7.624, 23.53], [8.358, 7.338, 18.946], [8.215, 0.637, 21.949], [5.824, 2.375, 23.967], [8.938, 4.136, 19.576], [6.713, 8.295, 19.406], [2.966, 4.116, 21.958], [0.572, 3.79, 18.75], [1.719, 0.625, 23.546], [9.992, 5.904, 15.748], [9.732, 9.492, 20.346], [6.778, 1.609, 15.537], [6.097, 8.94, 17.627], [4.801, 8.279, 16.107], [0.571, 2.373, 23.968], [5.494, 4.121, 22.154], [8.668, 0.674, 19.515], [5.219, 4.481, 19.224], [4.389, 5.874, 22.436], [0.246, 4.121, 22.156], [5.834, 5.878, 23.959], [6.654, 6.808, 16.217], [10.012, 3.008, 16.202], [2.978, 7.626, 21.955], [5.493, 0.627, 22.154], [4.377, 2.375, 22.446], [0.118, 0.534, 18.503], [4.778, 0.726, 19.776], [3.862, 5.692, 20.345], [5.835, 9.372, 23.96], [9.549, 2.309, 20.345], [5.504, 7.625, 22.142], [9.577, 0.556, 15.314], [6.972, 0.626, 23.538], [9.889, 5.757, 20.335], [4.389, 9.375, 22.438], [10.45, 7.606, 19.583], [3.015, 2.376, 23.927], [3.468, 7.615, 19.182], [8.216, 4.114, 21.95], [2.07, 4.621, 19.898], [0.582, 5.877, 23.963], [8.83, 8.361, 15.524], [3.023, 9.376, 23.91], [4.492, 9.197, 20.262], [0.245, 0.628, 22.155], [2.964, 0.637, 21.96], [8.713, 6.719, 16.895], [4.463, 10.455, 15.645], [1.721, 4.12, 23.545], [8.266, 2.375, 23.918], [4.233, 7.844, 14.247], [0.256, 7.624, 22.146], [5.509, 4.154, 17.293], [8.229, 7.626, 21.945], [1.234, 0.197, 20.067], [3.042, 0.446, 17.006], [6.739, 10.486, 19.684], [0.581, 9.371, 23.962], [1.702, 6.472, 19.302], [1.474, 10.124, 16.093], [3.202, 4.094, 18.428], [1.702, 8.859, 19.803], [2.802, 0.847, 19.086], [0.733, 1.479, 14.671], [0.617, 5.212, 14.303], [1.696, 0.253, 13.421], [4.643, 2.605, 20.339], [2.47, 8.346, 12.388], [3.887, 6.689, 17.155], [8.433, 9.953, 17.857], [3.874, 4.91, 16.315], [9.249, 3.981, 11.868], [7.604, 4.646, 14.972], [2.025, 2.095, 16.378], [5.722, 0.557, 14.509], [8.078, 3.257, 16.331], [5.007, 1.132, 17.884], [3.473, 9.005, 17.63], [10.121, 9.738, 16.66], [9.675, 1.281, 12.526], [1.03, 3.452, 17.055], [2.303, 6.169, 13.962], [6.741, 0.37, 17.15]]}, "structure_after_r2SCAN": {"cell_angstrom": [10.5, 10.5, 29.0], "elements": "O Si O O O O Si O O O Si O O O Si O O Si O Si O Si O O O Si O Si Si O Si Si O O O O Si O O O O O Si O O O O O Si Si Si Si O O O O O O O O Si O O Si Si Si O O Si O Si O Hf O O O Hf Hf Hf O O O Hf Hf O O O Hf Hf O O Hf O O O O Hf O O Hf Hf Hf O O O O O O Hf O Hf O O O O O Hf O Hf Hf O Hf O Hf O O O O O O Hf O Hf O O O O O Hf Hf O O O O O O O Zr Zr O O O O O Zr O O O Al Zr O O Zr O Al O Zr", "tags": "10101111011001011011101010001011110111000010000100101010010000010110110022222221112212211212111112211222112221112121212121212121221122121211121111111111111111111111111", "positions_angstrom": [[9.952, 6.231, 12.828], [9.276, 6.598, 8.749], [2.01, 10.38, 10.808], [2.996, 5.014, 5.032], [9.137, 2.165, 10.173], [8.117, 9.399, 13.068], [1.503, 9.635, 12.142], [0.517, 3.184, 13.774], [1.563, 6.036, 6.763], [8.819, 6.241, 10.28], [9.9, 2.568, 11.543], [9.256, 2.443, 7.316], [2.486, 1.594, 8.756], [8.17, 10.369, 10.729], [8.118, 1.306, 7.205], [5.08, 1.261, 13.042], [3.8, 6.116, 11.909], [5.619, 5.34, 8.303], [4.272, 1.209, 10.588], [3.084, 0.488, 9.795], [6.313, 9.407, 14.88], [3.418, 9.474, 7.286], [4.673, 3.58, 11.806], [8.483, 7.932, 8.23], [7.582, 1.906, 17.996], [4.455, 5.193, 5.734], [5.246, 6.572, 5.372], [1.819, 4.564, 6.099], [6.295, 5.866, 14.711], [4.248, 5.209, 7.392], [5.151, 2.036, 11.641], [1.322, 3.929, 10.037], [-0.08, 9.32, 11.868], [0.64, 5.242, 10.693], [0.328, 7.123, 8.695], [1.581, 4.526, 16.057], [9.082, 10.176, 12.043], [2.895, 4.283, 10.044], [0.644, 3.569, 8.603], [4.739, 2.2, 7.449], [10.146, 8.079, 6.321], [4.772, 8.794, 6.71], [7.511, 8.468, 14.215], [6.522, 4.073, 7.783], [7.016, 1.912, 6.171], [3.622, 9.763, 8.888], [6.17, 6.789, 7.83], [6.672, 2.033, 11.088], [5.922, 2.996, 6.692], [5.887, 7.631, 6.457], [7.765, 1.335, 10.142], [8.675, 8.676, 6.805], [10.074, 7.74, 17.564], [8.685, 10.321, 6.853], [0.954, 2.719, 11.084], [0.257, 4.085, 5.996], [2.465, 3.141, 6.62], [6.901, 7.035, 13.69], [2.119, 8.528, 7.139], [7.323, 1.287, 8.62], [10.026, 3.853, 7.449], [3.101, 0.407, 6.553], [5.366, 3.873, 5.432], [3.094, 7.026, 13.086], [0.922, 7.451, 7.202], [9.713, 5.493, 11.431], [4.818, 5.24, 14.579], [9.201, 5.213, 7.85], [4.136, 4.851, 10.941], [5.286, 5.298, 9.874], [3.167, 1.871, 7.301], [7.318, 8.254, 5.967], [9.258, 2.275, 22.361], [7.903, 9.279, 23.821], [2.652, 5.775, 23.831], [7.903, 5.774, 23.822], [9.271, 5.774, 22.354], [6.601, 4.022, 23.46], [9.271, 9.276, 22.352], [8.204, 4.714, 17.648], [5.237, 6.684, 19.052], [6.655, 3.907, 19.672], [1.356, 7.525, 23.461], [6.608, 7.526, 23.452], [8.012, 7.291, 18.842], [7.844, 0.539, 21.871], [5.453, 2.277, 23.889], [8.574, 4.018, 19.5], [6.374, 8.207, 19.351], [2.595, 4.017, 21.88], [0.299, 3.676, 18.678], [1.348, 0.527, 23.468], [9.764, 5.797, 15.719], [9.406, 9.388, 20.264], [6.525, 1.554, 15.489], [5.812, 8.868, 17.57], [4.555, 8.193, 16.058], [0.2, 2.275, 23.89], [5.124, 4.023, 22.076], [8.366, 0.593, 19.399], [4.956, 4.514, 19.04], [4.019, 5.775, 22.358], [-0.125, 4.023, 22.078], [5.463, 5.78, 23.881], [6.33, 6.783, 16.106], [9.654, 2.9, 16.132], [2.607, 7.527, 21.876], [5.122, 0.529, 22.076], [4.006, 2.276, 22.367], [-0.179, 0.44, 18.431], [4.462, 0.648, 19.71], [3.555, 5.62, 20.269], [5.464, 9.274, 23.882], [9.231, 2.208, 20.274], [5.133, 7.527, 22.064], [9.369, 0.401, 15.177], [6.601, 0.528, 23.46], [9.464, 5.674, 20.256], [4.018, 9.277, 22.36], [10.106, 7.491, 19.506], [2.644, 2.278, 23.849], [3.104, 7.528, 19.092], [7.845, 4.016, 21.872], [1.832, 4.489, 19.774], [0.211, 5.779, 23.885], [8.579, 8.247, 15.435], [2.652, 9.278, 23.832], [4.18, 9.084, 20.185], [-0.126, 0.53, 22.077], [2.593, 0.539, 21.882], [8.42, 6.614, 16.792], [4.256, 10.389, 15.612], [1.35, 4.022, 23.467], [7.895, 2.277, 23.84], [4.045, 7.781, 14.191], [-0.115, 7.526, 22.068], [5.256, 4.136, 17.122], [7.858, 7.527, 21.867], [0.913, 0.078, 19.996], [2.769, 0.352, 16.938], [6.435, 10.399, 19.574], [0.21, 9.272, 23.884], [1.364, 6.341, 19.234], [1.226, 9.974, 16.045], [2.985, 4.035, 18.305], [1.374, 8.743, 19.7], [2.487, 0.691, 19.009], [0.496, 1.358, 14.555], [0.404, 5.138, 14.27], [1.589, 0.173, 13.385], [4.218, 2.495, 20.289], [2.264, 8.229, 12.368], [3.57, 6.601, 17.044], [8.147, 9.911, 17.72], [3.568, 4.851, 16.144], [9.184, 3.991, 11.893], [7.36, 4.666, 14.931], [1.699, 1.97, 16.32], [5.496, 0.48, 14.453], [7.727, 3.207, 16.257], [4.704, 1.083, 17.834], [3.203, 8.917, 17.571], [9.855, 9.625, 16.568], [9.587, 1.236, 12.535], [0.674, 3.318, 16.965], [2.175, 6.029, 13.977], [6.428, 0.302, 17.095]]}, "run_times": ["melt and quench of 2 cells with the learned potential PET-MAD, 64 runs (167 atoms): 2,811 to 7,148 s each on 4 vCPUs (AMD EPYC, Intel Xeon).", "r²SCAN relaxation, 128 runs (167 atoms): 130 to 963 s each on 16 vCPUs (AMD EPYC, Intel Xeon).", "HSE06 single point, 4 runs (167 atoms): 444 to 1,041 s each on 16 vCPUs (AMD EPYC, Intel Xeon)."]}